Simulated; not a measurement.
{"material": "amorphous Hf₉₁Sc₉ oxynitride with 29% N", "family": "amorphous high-κ oxides", "design": {"base": "Hf", "second": "Sc", "second_percent": 9, "third": null, "third_percent": 0, "fourth": null, "fourth_percent": 0, "nitrogen": 29}, "nominal_atomic_percent": {"Hf": 33.61, "N": 18.29, "O": 44.78, "Sc": 3.32}, "method": "One cell of this glass, which learned potentials quenched from the melt and DFT then relaxed. One cell's values scatter about the glass's. Springs kept the hot anions from pairing. So fast a quench leaves more disorder than a real glass has, and the composition may really crystallise or unmix. VASP then calculated the cells in r²SCAN+rVV10 at one k-point, without spin. A learned potential proposes how the ions follow a strain or a field, and directions in which it slides are pinned. That can leave one cell's modulus a fifth too high. The moduli are Voigt's averages, an upper bound. Neighbours are counted within 1.32 times the cation's usual distance to its three nearest anions, and their means are over the cations. The mean bond length averages each kind of bond's median. The formation energy is from the elements' crystals and molecules, with no correction. The electrons' responses are plain r²SCAN's. The spectrum is of independent electrons on a finer mesh, with the empty bands raised by HSE06's shift. Tauc's line is fitted where α is 30,000 to 200,000 per cm, and no gap is given where it ends well below the cells' lowest transitions. The index is at 633 nm, from ε∞ in a finite field, with that spectrum's dispersion.", "check_against_measurements": {"summary": "Against measurements on dense films and bulk glasses of oxides and oxynitrides, this method's mean error, and its root-mean-square error in a change, were: density 1% low and 5% (45 cases); Young's modulus 18% low and 21% (29 cases); index 1% high and 3% (34 cases); dielectric constant κ 3% low and 37% (76 cases); Tauc gap 13% low and 23% (31 cases, and 1 with no value). Over amorphous materials of all sorts, they were 1% high and 2% for 50 bond lengths, and 1% high and 13% for 53 coordination numbers. No formation energy or thermal conductivity was compared.", "properties": {"density": {"bar": "met", "least_change_taken_as_resolved": "12%"}, "Young's modulus": {"bar": "missed, with an error in a change of 21% (23% among films), against a bar of 11% and 64% for predicting no change", "least_change_taken_as_resolved": "26%"}, "refractive index": {"bar": "missed, with an error in a change of 4.1% among films, against a bar of 3.5% and 19% for predicting no change", "least_change_taken_as_resolved": "7%"}, "dielectric constant κ": {"bar": "missed, with an error in a change of 37% (45% among films), against a bar of 15% and 90% for predicting no change", "least_change_taken_as_resolved": "57%"}, "Tauc gap": {"bar": "missed, with an error in a change of 23%, against a bar of 9% and 39% for predicting no change", "least_change_taken_as_resolved": "26%"}, "mean bond length": {"bar": "missed, with an error in a change of 2.7% among films, against a bar of 2% and 22% for predicting no change", "least_change_taken_as_resolved": "4%"}, "mean coordination number": {"bar": "missed, with an error in a change of 13% (15% among films), against a bar of 10% and 69% for predicting no change", "least_change_taken_as_resolved": "17%"}}}, "atoms_in_the_cell": {"Hf": 35, "N": 19, "O": 46, "Sc": 3}, "density_g_per_cm3": 9.355, "youngs_modulus_gpa": 152.313, "mean_coordination": 6.0, "mean_bond_length_angstrom": 2.125, "formation_energy_ev_per_atom": -3.093, "bulk_modulus_gpa": 142.438, "shear_modulus_gpa": 57.617, "failures": [], "structure_from_the_learned_potential": {"cubic_cell_side_angstrom": 10.958, "positions_angstrom": {"Hf": [[6.697, 8.339, 7.657], [10.938, 9.66, 2.307], [9.391, 6.293, 2.083], [1.042, 7.287, 0.588], [4.381, 10.004, 9.536], [3.54, 4.05, 3.749], [5.779, 3.813, 9.137], [8.761, 6.497, 5.272], [9.077, 8.624, 10.429], [3.55, 4.129, 0.467], [8.754, 5.823, 8.814], [6.59, 4.693, 2.905], [2.826, 1.391, 2.016], [2.885, 4.278, 7.511], [5.82, 4.797, 6.256], [0.433, 4.012, 3.088], [0.46, 4.808, 10.065], [0.541, 7.222, 7.815], [2.04, 7.604, 3.861], [6.205, 0.894, 7.291], [10.902, 1.498, 0.211], [6.324, 6.97, 0.141], [8.489, 10.152, 5.086], [0.636, 9.8, 5.846], [8.603, 2.762, 5.794], [3.76, 6.755, 9.324], [7.019, 0.403, 10.879], [8.907, 1.588, 2.808], [1.02, 9.84, 9.512], [0.528, 2.093, 5.836], [2.7, 1.773, 9.198], [9.401, 0.076, 7.91], [5.611, 1.072, 3.709], [5.842, 7.586, 4.258], [4.304, 9.078, 1.615]], "N": [[2.608, 10.856, 10.125], [3.705, 3.562, 9.292], [1.528, 5.511, 8.307], [9.279, 10.484, 3.033], [5.73, 2.885, 7.203], [5.164, 5.492, 10.363], [10.112, 0.294, 5.921], [6.82, 7.072, 6.076], [1.999, 2.443, 7.399], [10.89, 9.316, 7.812], [0.075, 9.259, 0.225], [10.419, 6.86, 9.751], [7.651, 10.01, 6.975], [0.025, 5.454, 1.091], [10.041, 2.586, 4.217], [7.57, 7.446, 9.365], [4.514, 8.142, 10.68], [7.701, 5.497, 1.029], [2.265, 3.42, 2.101]], "O": [[6.756, 9.443, 4.128], [10.187, 3.158, 6.866], [5.221, 5.601, 4.342], [9.49, 8.379, 5.072], [4.76, 4.649, 2.004], [5.2, 0.468, 5.565], [1.563, 3.383, 4.69], [6.787, 2.579, 10.396], [9.515, 4.145, 9.757], [6.186, 10.906, 9.087], [2.013, 8.045, 9.273], [4.165, 10.85, 2.666], [10.018, 5.5, 3.862], [7.62, 6.548, 3.506], [1.198, 2.899, 10.391], [1.887, 0.364, 5.834], [4.083, 0.697, 7.992], [4.755, 8.486, 8.088], [8.676, 10.422, 9.686], [3.572, 1.892, 3.891], [2.16, 5.653, 3.644], [8.136, 1.638, 7.525], [5.903, 7.885, 2.097], [9.709, 6.31, 7.103], [2.389, 5.822, 10.834], [10.956, 0.747, 9.259], [0.268, 7.603, 2.54], [7.65, 1.225, 4.612], [1.196, 9.571, 3.883], [3.958, 8.191, 3.954], [3.869, 3.939, 5.76], [0.935, 0.574, 1.72], [9.026, 8.161, 1.497], [7.279, 9.316, 0.324], [4.522, 5.682, 7.639], [7.713, 3.156, 2.327], [7.144, 4.895, 8.052], [7.71, 4.514, 5.285], [5.674, 3.098, 3.872], [1.358, 7.762, 5.884], [10.294, 2.91, 1.602], [2.495, 8.23, 1.739], [3.82, 2.089, 0.467], [5.11, 10.598, 0.363], [8.894, 1.306, 0.536], [6.909, 0.511, 2.099]], "Sc": [[8.361, 3.547, 0.439], [3.513, 1.574, 6.089], [7.589, 9.441, 2.278]]}}, "structure_relaxed_by_dft": {"cubic_cell_side_angstrom": 10.944, "positions_angstrom": {"Hf": [[6.678, 8.322, 7.671], [0.003, 9.656, 2.304], [9.385, 6.287, 2.115], [1.039, 7.266, 0.601], [4.358, 9.977, 9.552], [3.543, 4.062, 3.734], [5.766, 3.802, 9.108], [8.756, 6.489, 5.279], [9.064, 8.613, 10.404], [3.545, 4.135, 0.468], [8.758, 5.784, 8.786], [6.597, 4.682, 2.923], [2.84, 1.381, 1.983], [2.865, 4.299, 7.484], [5.804, 4.773, 6.225], [0.443, 4.008, 3.093], [0.475, 4.807, 10.047], [0.539, 7.232, 7.791], [2.018, 7.602, 3.864], [6.177, 0.866, 7.293], [10.882, 1.526, 0.214], [6.328, 6.954, 0.164], [8.473, 10.13, 5.075], [0.634, 9.802, 5.835], [8.575, 2.757, 5.783], [3.762, 6.752, 9.301], [6.997, 0.396, 10.861], [8.896, 1.579, 2.79], [1.022, 9.841, 9.506], [0.521, 2.101, 5.823], [2.705, 1.784, 9.192], [9.386, 0.101, 7.907], [5.617, 1.071, 3.7], [5.836, 7.579, 4.254], [4.287, 9.049, 1.64]], "N": [[2.601, 10.864, 10.166], [3.685, 3.587, 9.272], [1.523, 5.521, 8.306], [9.266, 10.453, 3.014], [5.695, 2.872, 7.173], [5.165, 5.492, 10.33], [10.092, 0.302, 5.908], [6.814, 7.068, 6.079], [2.012, 2.455, 7.385], [10.864, 9.313, 7.805], [0.073, 9.221, 0.218], [10.422, 6.829, 9.726], [7.637, 10.001, 6.971], [0.023, 5.457, 1.109], [10.027, 2.596, 4.213], [7.578, 7.407, 9.356], [4.52, 8.122, 10.684], [7.67, 5.462, 1.058], [2.265, 3.408, 2.075]], "O": [[6.737, 9.442, 4.115], [10.159, 3.156, 6.868], [5.205, 5.607, 4.325], [9.501, 8.373, 5.069], [4.775, 4.612, 2.003], [5.194, 0.467, 5.555], [1.593, 3.357, 4.667], [6.762, 2.549, 10.351], [9.501, 4.131, 9.771], [6.174, 10.824, 9.072], [2.022, 8.063, 9.24], [4.168, 10.834, 2.658], [10.01, 5.49, 3.883], [7.61, 6.564, 3.516], [1.204, 2.905, 10.388], [1.882, 0.383, 5.834], [4.085, 0.705, 8.001], [4.732, 8.448, 8.084], [8.666, 10.42, 9.678], [3.604, 1.907, 3.846], [2.143, 5.644, 3.627], [8.101, 1.636, 7.512], [5.9, 7.873, 2.099], [9.705, 6.303, 7.088], [2.377, 5.813, 10.81], [10.936, 0.765, 9.254], [0.251, 7.601, 2.557], [7.651, 1.214, 4.592], [1.213, 9.574, 3.885], [3.948, 8.175, 3.908], [3.852, 3.948, 5.736], [0.929, 0.577, 1.713], [9.001, 8.12, 1.464], [7.265, 9.29, 0.308], [4.528, 5.668, 7.626], [7.667, 3.113, 2.321], [7.142, 4.872, 8.019], [7.709, 4.52, 5.261], [5.698, 3.108, 3.942], [1.362, 7.753, 5.873], [10.263, 2.917, 1.611], [2.461, 8.237, 1.744], [3.837, 2.101, 0.443], [5.103, 10.575, 0.373], [8.871, 1.309, 0.538], [6.905, 0.5, 2.088]], "Sc": [[8.324, 3.521, 0.441], [3.52, 1.606, 6.065], [7.577, 9.414, 2.263]]}}, "run_times": ["melt and quench on the learned potential PET-MAD-S 1.6 (with VASP's single points, to correct its pressure), 6 runs (100 to 103 atoms): 7,087 to 12,135 s each on 4 vCPUs (AMD EPYC).", "r²SCAN+rVV10 relaxation in VASP, 6 runs (100 to 103 atoms): 313 to 2,900 s each on 16 vCPUs (AMD EPYC, Intel Xeon).", "r²SCAN response to a field in VASP, 4 runs (100 to 103 atoms): 1,520 to 2,708 s each on 16 vCPUs (AMD EPYC).", "r²SCAN+rVV10 force constants in VASP, 4 runs (100 to 103 atoms): 795 to 1,252 s each on 16 vCPUs (AMD EPYC, Intel Xeon).", "r²SCAN+rVV10 elastic constants in VASP, 6 runs (100 to 103 atoms): 1,002 to 2,266 s each on 16 vCPUs (AMD EPYC).", "HSE06 levels in VASP, 4 runs (100 to 103 atoms): 208 to 375 s each on 16 vCPUs (AMD EPYC, Intel Xeon).", "r²SCAN optical spectrum in VASP, 4 runs (100 to 103 atoms): 626 to 718 s each on 16 vCPUs (AMD EPYC, Intel Xeon)."]}